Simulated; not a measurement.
{"formula": "SnO", "space_group": "Cmce", "property": "infrared spectrum", "method": {"name": "r²SCAN+rVV10, from the harmonic vibrations at Γ and the Born charges, with the response to a field in r²SCAN", "program": "dft", "known_error": "In our tests of r²SCAN on 200 measured infrared and Raman lines of 41 crystals, half of the frequencies were within 1.6% and nine in ten within 7%, soft ones worst, but no intensity was compared with a measurement."}, "notes": ["The values leave out spin–orbit coupling.", "The remaining notes are on the crystal's structure and ground state.", "The gap in r²SCAN+rVV10 is typically 20 to 30% too narrow, by our tests."], "caution": "Some of these results are doubtful; see the notes after them.", "values": {"infrared_active_lines": 7, "strongest_line_cm-1": null, "as_calculated_for_the_unstable_structure": {"strongest_line_cm-1": null, "its_intensity_km_per_mol": null, "total_intensity_km_per_mol": 1966, "highest_polar_longitudinal_frequency_cm-1": 576, "lines": [{"frequency_cm-1": -52, "symmetry": "B3u (∥ a)", "relative_intensity": 100, "raman_active": false, "kinetic_energy": "O 88%", "motion": "stretches Sn–O"}, {"frequency_cm-1": -28, "symmetry": "Au", "relative_intensity": null, "raman_active": false, "kinetic_energy": "Sn 65%, O 35%", "motion": "stretches Sn–O"}, {"frequency_cm-1": 296, "symmetry": "B2u (∥ b)", "relative_intensity": 57, "raman_active": false, "kinetic_energy": "O 88%", "motion": "stretches Sn–O"}, {"frequency_cm-1": 444, "symmetry": "B1u (∥ c)", "relative_intensity": 65, "raman_active": false, "kinetic_energy": "O 88%", "motion": "stretches Sn–O"}, {"frequency_cm-1": 572, "symmetry": "B2u (∥ b)", "relative_intensity": 2, "raman_active": false, "kinetic_energy": "O 88%", "motion": "stretches Sn–O"}], "all_absorbing_lines_cm-1": [-52, 18, 45, 296, 296, 444, 572], "their_relative_intensities": [100, 0, 0, 57, 0, 65, 2]}}, "structure": {"cell": {"a": 4.508, "b": 5.163, "c": 12.143}, "sites": [["Sn", "8f", 0, 0.1799, 0.1142], ["O", "8f", 0, 0.2209, 0.9392]], "relaxed_in": "r²SCAN+rVV10", "starting_structure": "a calculated one from the Materials Project"}, "ground_state": {"method": "r²SCAN+rVV10", "program": "dft", "energy_above_hull_meV_per_atom": 191, "magnetic_order": "none"}, "notes_on_the_results": {"notes": ["By symmetry, the optical modes are 4Ag + 2B1g + 2B2g + 4B3g, seen in Raman spectra alone; 3B1u + 3B2u + B3u, seen in infrared spectra alone; and 2Au, seen in neither.", "The mode at 52i cm⁻¹ would give the strongest line if its frequency were real. No line or strength counts as a value, since the structure is unstable.", "The Born charges, as means over directions and each element's atoms, are 3.05 for Sn and −3.05 for O.", "An imaginary frequency means that in r²SCAN+rVV10 the crystal would distort along that vibration. Moving the atoms along the vibration at 52i cm⁻¹ would lower the space group to Aea2.", "The lines are at their harmonic, transverse frequencies, and a negative one is imaginary. Stability away from Γ wasn't calculated. Only some are described one by one, mostly the strongest. Intensities are areas, averaged over directions and for a mole of the formula as it's written. A relative one has the largest as 100, and is null where symmetry forbids the line. Brackets give the direction of the field that is absorbed. Only the main shares of the kinetic energy are given.", "The remaining notes are on the crystal's structure and ground state.", "The crystal's relaxation began in space group Cmc2_1 with 8 atoms in the primitive cell, and ended within 0.03 Å of the higher symmetry of space group Cmce.", "Another structure of this formula, a measured one (COD 1100021) in space group P4/nmm, lies 152 meV per atom below the crystal."]}, "run_times": {"this_property": ["r²SCAN+rVV10 finite-difference Γ-point phonons with their ground state (8 atoms, 128 k-points): 65 s on 16 vCPUs (AMD EPYC).", "r²SCAN DFPT permittivity and Born charges with their ground state (8 atoms, 128 k-points, 128-point k-mesh for the field's response in a reduced basis): 2.9 min on 16 vCPUs (Intel Xeon).", "Together these used 63 vCPU-minutes."]}}